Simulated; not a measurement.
{"formula": "Cu3ScTe3", "space_group": "R-3", "property": "band gap under pressure", "method": {"name": "r²SCAN, from cells of slightly less and more volume with the shape and atoms relaxed, at 0 K", "program": "dft", "known_error": "In our tests of r²SCAN on nine mostly stiff crystals without moments, the gap's dE/d ln V was on average 1.0 eV from the measured one and its dE/dP 7 meV per GPa, though a soft crystal's error per GPa can be many times that."}, "notes": ["The slopes leave out spin–orbit coupling, which can change them.", "The remaining notes are on the crystal's structure and ground state.", "r²SCAN puts Cu's and Ag's filled d levels too high, so such a compound's gap is typically 0.6 to 1.1 eV too narrow, and can close.", "With spin–orbit coupling a gap in r²SCAN is usually too narrow, so it needn't be nearer the real one than the gap without."], "structure": {"cell": {"a": 7.267, "c": 20.733}, "sites": [["Sc", "6c", 0, 0, 0.1587], ["Cu", "18f", 0.0251, 0.3668, 0.6296], ["Te", "18f", 0.0103, 0.329, 0.4213]], "relaxed_in": "r²SCAN", "starting_structure": "a guess, made by putting other elements into a known structure and scaling its cell"}, "values": {"gap_slope_with_pressure_meV_per_GPa": -62.3, "gap_slope_with_log_volume_eV": 3.22, "least_direct_gap_slope_with_log_volume_eV": 2.65, "hydrostatic_bulk_modulus_GPa": 51.7}, "ground_state": {"method": "r²SCAN", "program": "dft", "energy_above_hull_meV_per_atom": 48, "band_gap_eV": 0.61, "band_gap_with_spin_orbit_eV": 0.4, "magnetic_order": "none"}, "notes_on_the_results": {"notes": ["With 2% less and more volume (steps of 0.02 in ln V), and the shape and atoms relaxed, the pressure changes by +1.10 and −0.96 GPa, which is a bulk modulus of 51.7 GPa. Each 1% of volume changes a by 0.33% and c by 0.33%.", "The r²SCAN gap changes by −63 meV when squeezed and by +66 meV when stretched, so dE/d ln V is 3.22 eV and dE/dP is −62.3 meV per GPa.", "The least direct gap changes by −51 meV when squeezed and by +55 meV when stretched, so its dE/d ln V is 2.65 eV and its dE/dP is −51.2 meV per GPa."]}, "run_times": {"this_property": ["r²SCAN relaxation in a fixed cell, 5 runs (14 atoms, 5×5×5 k-mesh): from 9 s (3 steps) to 35 s (5 steps) on 16 vCPUs, summing to 1.9 min.", "r²SCAN single point with band energies, 3 runs (14 atoms, bands at 16 k-points): from 25 s (81 k-points) to 26 s (98 k-points) on 4 vCPUs (Intel Xeon), summing to 76 s.", "Together these used 35 vCPU-minutes."]}}